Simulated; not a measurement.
{"formula": "Y2Pt5Cu2Zn", "space_group": "P4/mbm", "property": "optical response and colour of a metal", "method": {"name": "r²SCAN", "program": "dft", "known_error": "In our tests on 21 metals, its reflectance near 633 nm missed the measured one by 4 percentage points in the median, but by 19 to 28 in copper, TiN and AuAl₂, and in an earlier test by 38 in VN."}, "notes": ["The spectrum is that of independent particles, without local fields or spin–orbit coupling. The free electrons' damping isn't calculated, but taken as 0.1 eV. The transitions between bands are smeared by 0.1 eV, and their lifetimes, which would smooth peaks and dips, are left out.", "A reflectance is a flat surface's at normal incidence, and the colour is that of its mirror reflection in daylight. They and ε are means over polarisations. The film is free-standing and has that mean ε, and the sunlight is AM1.5G. The sphere is far smaller than the wavelength, and a value for a range is a mean over photon energy.", "r²SCAN puts the filled d bands of Cu too high, so any transitions from them begin too low, in a true metal by some tenths of an eV.", "The lowest plasmon is taken as the first energy at which ε₁ rises through zero with an ε₂ under 2, or under 5 if that zero is sharp. The strongest peak of energy loss can lie far higher. Over 8 eV ε₁ often grazes zero, so the plasmon can be many eV wide, and another zero could have counted. Its energy hasn't been tested against measurement."], "structure": {"cell": {"a": 9.291, "c": 3.828}, "sites": [["Y", "4g", 0.1755, 0.6755, 0], ["Pt", "2c", 0, 0.5, 0.5], ["Pt", "8j", 0.0678, 0.2031, 0.5], ["Cu", "4g", 0.3768, 0.8768, 0], ["Zn", "2a", 0, 0, 0]], "relaxed_in": "r²SCAN", "starting_structure": "a calculated one from the Alexandria database"}, "values": {"unscreened_plasma_energy_of_free_electrons_eV": 3.41, "least_unscreened_plasma_energy_over_polarisations_eV": 2.93, "polarisation_of_plasmon_and_onset": "along c", "lowest_plasmon_eV": 12.93, "interband_onset_eV": null, "reflectance_percent": {"450 nm": 56, "550 nm": 60, "633 nm": 61, "650 nm": 61}, "permittivity_at_633_nm": {"ε1": -3.4, "ε2": 24}, "interband_ε2": {"0.5 eV": 61, "0.75 eV": 63, "1 eV": 48, "1.25 eV": 40, "1.5 eV": 31, "2 eV": 23, "3 eV": 12, "5 eV": 6.9}, "plasmonic_quality_−ε1/ε2_at_633_nm": 0.14, "colour_CIELAB": {"L*": 82, "a*": -2, "b*": 4, "C*": 4}, "sunlight_absorbed_by_an_opaque_piece_percent": 38, "daylight_through_a_10_nm_film_percent": 20, "width_of_hyperbolic_range_eV": 0.0, "absorption_of_a_small_sphere_in_water_um2_per_um3": {"400 to 700 nm": 16, "700 to 1350 nm": 4.0}, "mean_interband_ε2_from_800_to_2500_nm": 49}, "ground_state": {"method": "r²SCAN", "program": "dft", "energy_above_hull_meV_per_atom": 36, "magnetic_order": "none"}, "notes_on_the_results": {"notes": ["The free electrons' plasma energy is 3.41 eV (2.9 across c and 4.2 along c). The plasmon is given for light polarised along c, where the crystal conducts best. That polarisation's ε₁ first rises through zero at 4.91 eV, but with an ε₂ of 5.8 that is too damped to count as a plasmon. The lowest zero that is sharp, or has little loss, is the plasmon at 12.93 eV.", "For light polarised along c, the ε₂ of the transitions between bands is already over 1 at 0.3 eV, the lowest energy that is looked at, so no onset is given. A clear window, in which it stays under 1 just above the plasmon, is looked for only where the plasmon lies under 5 eV.", "At 633 nm, by axis, ε is 1.0 + 27i across c and −12 + 19i along c. Depending on the polarisation, it reflects 58% across c and 68% along c, a contrast of 10 points.", "The absorption of a small sphere of it in water has no strong, clear peak between 0.5 and 5 eV, but rises to 67 μm² per μm³ by 5 eV. The sphere's plasmon needs ε₁ near −3.5 and a small ε₂.", "From 0.40 eV to 1.45 eV, ε₁ is negative for one polarisation and positive for another, and that is the widest of several such stretches. But to count as hyperbolic it has to be larger in size than ε₂ in both, and no such range is 0.05 eV wide. Within that stretch it comes nearest at 0.77 eV, where ε is 10 + 54i across c and −16 + 84i along c."]}, "run_times": {"this_property": ["r²SCAN single point with independent-particle optics (20 atoms, 192 k-points, 96-point k-mesh for the optics, 334 bands, k·p interpolation between the k-points): 7.8 min on 4 vCPUs (Intel Xeon)."]}}